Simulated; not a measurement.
{"formula": "Al2SnSe4", "space_group": "I4/m", "property": "orbital make-up of the electronic states", "method": {"name": "r²SCAN+rVV10, with Löwdin's projections of the states", "program": "our DFT code", "known_error": "In our tests on 61 crystals, our DFT code and VASP agreed within 0.05 eV on a centre and 1 point on a share nine times in ten, but another choice of orbitals often changes a share by 10 to 60% of itself, and typically moves a centre by 0.1 eV, or by 0.3 for an early metal's d and 0.7 for a metal's p."}, "notes": ["Our DFT code projects the states on free atoms' orbitals, made orthogonal by Löwdin's method, and our own script averages over energy, so counts and shares are approximate.", "A shell's centre is the mean energy of the middle 80% of its filled states, over all its element's atoms, and its marks are the means around their 10% and 90% points. Its count includes its share of the bonds, so a formally empty shell has one too.", "Energies are from the valence-band top, and states are counted down to −17 eV. A shell may have gaps between its marks, so its centre is a mean and needn't be a level. Weight in a distant band can pull a mark far out, and the centre too.", "The shares of the highest filled and the lowest empty state are means over any states that are degenerate with them. Those within 0.3 eV can differ, since a flatter band nearby can outweigh that state.", "The rest of the states lies in shells that aren't named, such as most elements' outer s, or in no orbital, as between the atoms.", "These states are calculated without spin–orbit coupling, which would split Se 4p and Sn 5p."], "caution": "The crystal's structure or ground state is in some doubt; see the notes after the results.", "values": {"filled_shells": {"Al 3p": {"electrons_per_atom": 1.7, "centre_eV": null, "lower_mark_eV": null, "upper_mark_eV": -1.6}, "Sn 5s": {"electrons_per_atom": 2.0, "centre_eV": -5.76, "lower_mark_eV": -6.9, "upper_mark_eV": -0.4}, "Sn 5p": {"electrons_per_atom": 1.4, "centre_eV": null, "lower_mark_eV": null, "upper_mark_eV": -1.3}, "Se 4p": {"electrons_per_atom": 4.6, "centre_eV": -2.32, "lower_mark_eV": -5.0, "upper_mark_eV": -0.6}}, "shares_within_0.3_eV_of_the_valence_band_top_percent": {"Se 4p": 79, "Sn 5s": 14, "Al 3p": 2, "Sn 5p": 2, "the rest": 3}, "shares_within_0.3_eV_of_the_conduction_band_bottom_percent": {"Sn 5p": 92, "Se 4p": 4, "the rest": 3}, "shares_of_the_highest_filled_state_percent": {"Se 4p": 83, "Sn 5s": 13, "Sn 5p": 1, "Al 3p": 1, "the rest": 3}, "shares_of_the_lowest_empty_state_percent": {"Sn 5p": 97, "the rest": 3}}, "structure": {"cell": {"a": 7.735, "c": 6.154}, "sites": [["Al", "4d", 0, 0.5, 0.25], ["Sn", "2a", 0, 0, 0], ["Se", "8h", 0.1808, 0.3454, 0]], "relaxed_in": "r²SCAN+rVV10", "starting_structure": "a calculated one from the Alexandria database"}, "ground_state": {"method": "r²SCAN+rVV10", "program": "our DFT code", "energy_above_hull_meV_per_atom": 97, "magnetic_order": "none"}, "notes_on_the_results": {"notes": ["Part of Al 3p lies far down, among the s bands, which pull its lower mark down to −12.8 eV, and can pull its centre too, which comes out at −6.07 eV, so neither is given as a value.", "Part of Sn 5p lies far down, among the s bands, which pull its lower mark down to −9.6 eV, and can pull its centre too, which comes out at −3.02 eV, so neither is given as a value.", "The remaining notes are on the crystal's structure and ground state.", "Another structure of this formula, one built by analogy with a form of PbAl₂Se₄, in space group Cccm, lies 69 meV per atom below the crystal.", "At its size, the gap in r²SCAN+rVV10 is typically 20 to 40% too narrow, by our tests, and can be under half the real one."]}, "run_times": {"this_property": ["Our DFT code, r²SCAN+rVV10 single point with density of states (7 atoms, 6×6×6 k-mesh, 12×12×12 k-mesh for the density of states): 17 s on 16 vCPUs (AMD EPYC)."]}}